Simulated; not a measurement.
{"property": "how strain changes a hop's barrier", "host": "β-Ga2O3", "formula": "Ga2O3", "defect": "an interstitial Cl", "symbol": "Cl_i", "method": "Plane-wave PAW DFT, in a supercell of 170 sites with one k-point away from Γ, Gaussian smearing of 0.01 eV and no symmetry, at 0 K and without vibrations, dispersion or spin–orbit coupling. The starts are the lowest form and the highest saddle of the lowest path for long-range travel that a search with elastic bands had found in r²SCAN, without strain and with an older build. r²SCAN relaxed the atoms to 0.005 eV/Å without strain, and to 0.01 at each strain of the series. The saddle, to twice those forces, came from a minimum-mode search that tested its curvature and order once but not its ends, and was mostly followed by relaxations across that mode and our own Newton steps along it. HSE06 and PBEsol each moved the atoms again, without strain. Each method has its own lattice and elastic constants, and its cutoff's middle is 570 eV in r²SCAN, 510 eV in HSE06 and 510 eV in PBEsol. Each relaxed cell was searched for lower electronic states. A strained one starts from the unstrained structure and magnetic order, so another form may come lower under strain. Dipoles come from the stress less the perfect supercell's, averaged over the defect's own symmetry. Charged formation energies have Kumagai and Oba's correction, with r²SCAN's static permittivity and its slope in the strain. Their dipoles take the band edge's own slope, in place of the program's estimated offset. A barrier is a plain difference of energies.", "known_error": "This kind missed its check against measurements. The main methods missed five measured migration volumes, all small, by 93% of their mean size on average. Only one was in a host with a gap, germanium, where r²SCAN has the right sign but over twice the size. No saddle's anisotropy was checked. A migration volume can depend on the supercell's size, mostly in oxides and Ge. In r²SCAN a larger supercell changed 13 of 77 migration volumes by over 10% and 0.5 Å³, with a median of 19% among those. Ten of them were among the 32 in oxides, and two among the five in Ge.", "definitions": "Strain and stress are positive in tension. The conventional cell's a lies along x and its b in the plane of x and y, and tensors are listed as xx, yy, zz, yz, xz and xy. The elastic dipole is minus the formation energy's slope in the strain, with the atoms' chemical potentials fixed. The relaxation volume is that energy's slope in the pressure, where 1 Å³ is 6.24 meV/GPa. It's the crystal's change of volume at a fixed number of sites. An atom's listed neighbours are only its nearest, and may leave out bonds that are over about a tenth longer. A charged defect's values depend on where its electrons go, and have the Fermi level tied to the valence band's top unless they name the conduction band. Where a strain splits either edge, dipoles and slopes take its mean. The barrier is the saddle's energy over the lowest form's, which needn't lie beside it, and leaves out the defect's formation. The migration dipole is the saddle's less the mean over the lowest form's orientations, and a positive migration volume means that pressure raises the barrier. Under biaxial strain the crystal is a film on the named plane with a free face, and under uniaxial stress a bar along the named direction with free sides, both by linear elasticity.", "notes": ["Another form lay within 0.15 eV of the lowest, and could fall below it under strain.", "This charge needn't be the stable one at a given Fermi level.", "Without strain, one such path runs only along one line, or any equivalent one, and the search found none as low that spreads further."], "host_crystal": {"space_group": "C2/m", "a_b_c_Å": {"r²SCAN": [12.256, 3.04, 5.809], "HSE06": [12.279, 3.042, 5.808], "PBEsol": [12.279, 3.047, 5.81]}, "β_in_r²SCAN_degrees": 103.8, "volume_per_atom_Å3": {"r²SCAN": 10.51, "HSE06": 10.53, "PBEsol": 10.56}, "bulk_modulus_GPa": {"r²SCAN": 181, "HSE06": 181, "PBEsol": 168}, "elastic_constants_in_r²SCAN_GPa": {"C11": 243, "C12": 126, "C13": 138, "C15": -20, "C22": 355, "C23": 84, "C25": 13, "C33": 355, "C35": 9, "C44": 55, "C46": 19, "C55": 74, "C66": 99}, "band_gap_eV": {"r²SCAN": 3.02, "HSE06": 4.19, "PBEsol": 2.23}, "gap_under_pressure_meV_per_GPa": {"r²SCAN": 45.0, "HSE06": 46.3, "PBEsol": 45.6}}, "lowest_form": {"charge": -1, "net_spin_μB": 0, "structure_in_r²SCAN": {"point_group_within_0.1_Å": "m", "in_words": "One Cl lies between the sites, with 3 Ga at 2.35 to 2.45 Å, 1 O at 2.35 Å, 4 O at 2.54 to 2.68 Å and 3 Ga at 2.69 to 2.78 Å. One O lies between the sites, with 4 Ga at 1.93 to 2.04 Å. A site of O, which in the perfect crystal has 3 neighbours at a mean 1.91 Å, is empty, with 1 Ga at 1.89 Å and 2 Ga at 2.04 Å from its middle. The host's other largest moves are O by 0.39 Å, O by 0.39 Å, O by 0.38 Å and O by 0.36 Å.", "nearest_atoms_Å": ["O -1.18 0.02 0.10", "Cl 1.16 -0.02 -0.15", "Ga -0.57 0.01 -1.74", "Ga -3.08 0.01 0.58", "Ga -0.55 1.55 1.25", "Ga -0.55 -1.54 1.25", "O -2.46 -1.69 1.14", "O -2.46 1.70 1.15", "Ga 2.91 -1.53 0.61", "Ga 2.90 1.53 0.60", "O 2.79 -1.62 -1.25", "O 2.76 1.63 -1.25", "O 1.57 -1.58 1.97", "O 1.56 1.58 1.96", "Ga 2.85 0.00 -2.36"]}, "Bader_charges_and_volumes_in_r²SCAN": "Cl -0.69 e and 17.1 Å³; O -1.31 e and 10.0 Å³; the perfect host's Ga +1.99 e and 7.7 Å³; the perfect host's O -1.33 e and 12.4 Å³", "elastic_dipole_eV": {"r²SCAN": [22.7, 19.9, 17.9, 0.0, -4.2, 0.0], "HSE06": [21.8, 19.2, 17.6, 0.0, -4.2, 0.0], "PBEsol": [20.7, 18.5, 16.5, 0.0, -3.8, 0.0]}, "relaxation_volume_Å3": {"r²SCAN": 18.1, "HSE06": 17.5, "PBEsol": 17.9}, "relaxation_volume_with_the_Fermi_level_at_the_conduction_band_Å3": {"r²SCAN": 10.9, "HSE06": 10.1, "PBEsol": 10.6}}, "saddle": {"charge": -1, "net_spin_μB": 0, "structure_in_r²SCAN": {"point_group_within_0.1_Å": "-1", "in_words": "One Cl lies between the sites, with 2 Ga at 2.30 Å, 2 O at 2.45 Å, 2 Ga at 2.62 Å and 4 O at 2.69 to 2.76 Å. One O lies between the sites, with 4 Ga at 1.92 to 2.10 Å. A second has the same distances. A site of O, which in the perfect crystal has 3 neighbours at a mean 1.91 Å, is empty, with 3 Ga at 1.92 to 2.05 Å from its middle. A second has the same distances. The host's other largest moves are O by 0.37 Å and O by 0.37 Å.", "nearest_atoms_Å": ["O -2.19 -0.86 0.69", "Cl 0.00 0.00 0.00", "O 2.19 0.86 -0.69", "Ga -1.80 -0.78 -1.21", "Ga 1.80 0.78 1.21", "Ga 1.72 2.34 -1.82", "Ga -1.72 -2.34 1.82", "Ga 1.70 -0.79 -1.83", "Ga -1.70 0.79 1.83", "Ga -4.24 -0.79 1.15", "Ga 4.24 0.79 -1.15", "O -3.64 -2.47 1.71", "O 3.64 2.47 -1.71", "O -0.36 -0.82 -2.53", "O 0.36 0.82 2.53", "O -1.32 2.33 0.66", "O 1.32 -2.33 -0.66"]}, "Bader_charges_and_volumes_in_r²SCAN": "Cl -0.69 e and 17.8 Å³; O -1.31 e and 10.5 Å³; O -1.31 e and 10.5 Å³", "elastic_dipole_eV": {"r²SCAN": [20.7, 23.3, 17.6, 3.3, -3.4, 3.7], "HSE06": [19.8, 22.5, 17.4, 3.1, -3.5, 3.8], "PBEsol": [19.0, 21.5, 16.2, 2.9, -3.1, 3.4]}, "relaxation_volume_Å3": {"r²SCAN": 18.1, "HSE06": 17.5, "PBEsol": 18.0}, "relaxation_volume_with_the_Fermi_level_at_the_conduction_band_Å3": {"r²SCAN": 10.9, "HSE06": 10.1, "PBEsol": 10.6}}, "hop": {"largest_moves_between_its_ends": "Cl by (0.1, 1.5, -0.8) Å, O by (0.8, -0.1, 0.0) Å and O by (0.8, -0.1, 0.0) Å", "barrier_eV": {"r²SCAN": 0.21, "HSE06": 0.23, "PBEsol": 0.19}, "migration_dipole_eV": {"r²SCAN": [-2.0, 3.4, -0.3, 3.3, 0.8, 3.7], "HSE06": [-2.0, 3.3, -0.1, 3.1, 0.7, 3.8], "PBEsol": [-1.7, 3.0, -0.3, 2.9, 0.7, 3.4]}, "migration_volume_Å3": {"r²SCAN": 0.0, "HSE06": 0.0, "PBEsol": 0.0}, "slopes_of_the_barrier": {"meV_per_%_of_biaxial_strain": {"(0 0 1)": {"r²SCAN": -17, "HSE06": -14, "PBEsol": -16}}, "meV_per_%_of_strain_under_uniaxial_stress": {"[1 0 0]": {"r²SCAN": 26, "HSE06": 27, "PBEsol": 22}}}, "classical_rates_with_an_assumed_prefactor_of_1e13_per_s": {"at_400_°C": {"log10_of_hops_per_s": {"r²SCAN": 11.4, "HSE06": 11.3, "PBEsol": 11.6}, "factor_at_1_GPa_of_pressure": {"r²SCAN": 1.0, "HSE06": 1.0, "PBEsol": 1.0}, "range_of_the_methods_in_decades": 0.3}, "at_1000_°C": "A method's barrier is under 3 kT, so such a rate doesn't apply."}}, "agreement_of_the_methods": "Each of the defect's volumes and slopes has 3 methods. Of the 6 that aren't close to zero, they agree on every sign, and their range is a median 7% of the largest size.", "series_in_r²SCAN": {"hydrostatic_pressure": {"volume_change_%": [-1.5, 0.0, 1.5], "pressure_GPa": [2.8, 0.0, -2.63], "lowest_form": {"mean_distance_from_Cl_to_its_3_nearest_Ga_Å": [2.402, 2.412, 2.423]}, "saddle": {"mean_distance_from_Cl_to_its_2_nearest_Ga_Å": [2.292, 2.301, 2.311]}, "barrier_eV": [0.208, 0.208, 0.207]}, "biaxial_strain_on_(0 0 1)": {"strain_%": [-2.0, -1.0, 0.0, 1.0, 2.0], "stress_GPa": [-6.97, -3.54, 0.0, 3.55, 7.05], "volume_change_per_unit_strain": 1.37, "lowest_form": {"mean_distance_from_Cl_to_its_3_nearest_Ga_Å": [2.365, 2.387, 2.412, 2.438, 2.466]}, "saddle": {"mean_distance_from_Cl_to_its_2_nearest_Ga_Å": [2.261, 2.28, 2.301, 2.323, 2.347]}, "barrier_eV": [0.256, 0.228, 0.208, 0.192, 0.18]}, "uniaxial_stress_along_[1 0 0]": {"strain_%": [-1.0, 0.0, 1.0], "stress_GPa": [-1.54, 0.0, 1.56], "volume_change_per_unit_strain": 0.38, "lowest_form": {"mean_distance_from_Cl_to_its_3_nearest_Ga_Å": [2.392, 2.412, 2.434]}, "saddle": {"mean_distance_from_Cl_to_its_2_nearest_Ga_Å": [2.287, 2.301, 2.316]}, "barrier_eV": [0.182, 0.208, 0.235]}}, "run_times": ["r²SCAN relaxation and search for lower states of the perfect supercell, in the DFT code (170 atoms): 139 s on 8 vCPUs (AMD EPYC).", "r²SCAN relaxation and search for lower states, in the DFT code (171 atoms): 266 s on 8 vCPUs (Intel Xeon).", "r²SCAN relaxations and searches for lower states under strain of the perfect supercell, in the DFT code, 3 runs (170 atoms): 254 to 506 s each on 8 vCPUs (AMD EPYC).", "r²SCAN relaxations and searches for lower states under strain, in the DFT code (171 atoms): 2,340 s on 8 vCPUs (Intel Xeon).", "r²SCAN saddle search and search for lower states, in the DFT code (171 atoms): 677 s on 8 vCPUs (AMD EPYC).", "r²SCAN saddle searches and searches for lower states under strain, in the DFT code (171 atoms): 1,601 s on 8 vCPUs (AMD EPYC).", "HSE06 relaxation and search for lower states of the perfect supercell, in the DFT code (170 atoms): 29 s on one H200.", "HSE06 relaxation and search for lower states, in the DFT code (171 atoms): 29 s on one H200.", "HSE06 saddle search and search for lower states, in the DFT code (171 atoms): 31 s on one H200.", "PBEsol relaxation and search for lower states of the perfect supercell, in the DFT code (170 atoms): 99 s on 8 vCPUs (AMD EPYC).", "PBEsol relaxation and search for lower states, in the DFT code (171 atoms): 118 s on 8 vCPUs (Intel Xeon).", "PBEsol saddle search and search for lower states, in the DFT code (171 atoms): 147 s on 8 vCPUs (Intel Xeon)."]}